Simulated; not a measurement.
{"formula": "C12H10N4O2", "space_group": "C2/c", "property": "relaxed structure and formation energy", "method": {"name": "r²SCAN+rVV10", "program": "dft", "known_error": "On molecular and organic crystals with hydrogen in our tests, none with a Hubbard U, it put 14 formation energies 0.1 eV per atom below their measured enthalpies, and made volumes 5% too small, on average. Its competing phases and elements may have used any of our builds. Put on one zero, their energies agreed within 0.13 meV per atom in nine of ten, but about one magnetic run in fifty ended in another state."}, "notes": ["The hull is built from a list of measured and predicted phases of these elements, in the same method. Most of those were relaxed by a learned potential and then loosely by DFT, which in a few left the potential's cell as it was.", "The formation energy leaves out zero-point energy, which matters with so much hydrogen, and in our tests those of compounds rich in N–H bonds lay 0.06 to 0.19 eV per atom below their measured enthalpies.", "The cohesive energy is relative to free atoms, and not to free molecules.", "An organic compound can lie far above the hull and still keep, since its bonds change only over high barriers.", "The groups are judged by their atoms' distances, and leave out bonds to metals.", "A label such as C1 counts that element's sites, in the structure's order.", "The formation energy is relative to graphite, H₂ molecules, O₂ molecules and N₂ molecules.", "Our list of phases has no other structure of this formula, so none was compared.", "In a crystal of molecules, the gap in r²SCAN+rVV10 was typically 35 to 45% narrower than by G₀W₀ in our tests."], "values": {"formation_energy_eV_per_atom": -0.12, "energy_above_hull_meV_per_atom": 240, "cohesive_energy_eV_per_atom": 5.15, "band_gap_eV": 3.52, "gap_is_direct": false, "least_direct_gap_eV": 3.54, "density_g_per_cm3": 1.56, "volume_Å3_per_atom": 9.2, "magnetic_order": "none", "covalent_groups_of_non_metals_per_formula_unit": {"C12H10N4O2": 1}, "dimensions_of_bonding": 0, "is_polar": false, "nearest_neighbours_Å": {"H–N": 1.02, "C–H": 1.08, "C–O": 1.23, "C–N": 1.33}, "neighbours": {"C1, C3 and C6": "1 H at 1.08 Å and 2 C at 1.39 Å (C–C–C 118 to 119°)", "C2": "1 O at 1.23 Å, 1 N at 1.36 Å and 1 C at 1.49 Å", "C4": "1 H at 1.09 Å, 1 N at 1.33 Å and 1 C at 1.39 Å (N–C–C 123°)", "C5": "1 N at 1.34 Å and 2 C at 1.39 and 1.49 Å", "H1, H3, H4 and H5": "1 C at 1.08 to 1.09 Å", "H2": "1 N at 1.02 Å, facing 1 O at 2.07 Å (N–H···O 157°)", "O": "1 C at 1.23 Å", "N1": "1 H at 1.02 Å, 1 C at 1.36 Å and 1 N at 1.38 Å (C–N–N 119°)", "N2": "2 C at 1.33 and 1.34 Å (117° apart)"}, "lowest_mixture_of_other_formulas": [{"formula": "NH4CH2O2N", "space_group": "Ibam", "share_of_atoms": 0.393, "formation_energy_eV_per_atom": -0.731, "structure_is_from": "the Materials Project"}, {"formula": "C", "share_of_atoms": 0.375}, {"formula": "NH3", "space_group": "P2_13", "share_of_atoms": 0.143, "formation_energy_eV_per_atom": -0.365, "structure_is_from": "the Materials Project"}, {"formula": "C3H6N6", "space_group": "P2_1/c", "share_of_atoms": 0.089, "formation_energy_eV_per_atom": -0.23}], "energy_above_that_mixture_meV_per_atom": 240}, "structure": {"cell": {"a": 13.051, "b": 11.072, "c": 7.166, "beta": 95.58}, "sites": [["C", "8f", 0.0905, 0.1322, 0.0177], ["C", "8f", 0.1101, 0.3948, 0.7116], ["C", "8f", 0.1254, 0.2231, 0.1413], ["C", "8f", 0.1559, 0.0361, 0.9897], ["C", "8f", 0.2166, 0.3847, 0.8061], ["C", "8f", 0.2236, 0.2143, 0.2338], ["H", "8f", 0.0144, 0.1373, 0.9431], ["H", "8f", 0.0797, 0.4622, 0.3859], ["H", "8f", 0.0768, 0.2999, 0.1629], ["H", "8f", 0.1308, 0.0369, 0.3951], ["H", "8f", 0.2459, 0.2176, 0.6675], ["O", "8f", 0.0771, 0.327, 0.5841], ["N", "8f", 0.0522, 0.4856, 0.7754], ["N", "8f", 0.2486, 0.4723, 0.9265]], "relaxed_in": "r²SCAN+rVV10", "before_relaxation": {"source": "a measured one from the Crystallography Open Database", "space_group": "C2/c", "cell": {"a": 13.422, "b": 11.118, "c": 7.534, "beta": 97.76}, "sites": [["C", "8f", 0.0964, 0.1305, 0.0264], ["C", "8f", 0.1076, 0.3948, 0.7102], ["C", "8f", 0.1306, 0.219, 0.1452], ["C", "8f", 0.1603, 0.0367, 0.9982], ["C", "8f", 0.2138, 0.3855, 0.8024], ["C", "8f", 0.2277, 0.2112, 0.2356], ["H", "8f", 0.03, 0.135, 0.958], ["H", "8f", 0.0733, 0.4742, 0.371], ["H", "8f", 0.0879, 0.29, 0.162], ["H", "8f", 0.1379, 0.0277, 0.411], ["H", "8f", 0.2437, 0.2283, 0.675], ["O", "8f", 0.0746, 0.3298, 0.5858], ["N", "8f", 0.0517, 0.4818, 0.7753], ["N", "8f", 0.2453, 0.4723, 0.9188]]}}, "measured": ["Measured at an unlisted temperature: a = 13.422 Å, b = 11.118 Å, c = 7.534 Å and β = 97.76° (Acta Crystallographica C, 1999; COD 2009150). The relaxed volume is 7.5% smaller. In the measured cell, the relaxed fractional coordinates put every atom but H within 0.10 Å of its measured place, and every H within 0.23 Å. A measured place of H is often rough, above all where it was found with X-rays, which hardly see H and put it too near the atom that it is bonded to."], "notes_on_the_results": {"notes": ["DFT reaches this structure both by itself and after a learned potential has taken the relaxation's first steps. No distortion of lower symmetry was looked for, except any that an order of spins or orbitals brings, so the crystal may be unstable against one.", "Its volume ends 7% smaller than in the measured structure from which it began. The calculation leaves out thermal and zero-point expansion.", "The strongest bonds, judged by their lengths, form separate C₁₂H₁₀O₂N₄ groups, and the shortest contact between those is H–O at 2.07 Å. Between atoms other than H it is O–N at 3.03 Å.", "No moments survive from a start with parallel spins.", "The band gap is indirect, from the zone-boundary point k = (1, 0, 0) to a point near k = (0.66, 0, −0.02). At their nearest, the two edges' k-points lie 0.17 Å⁻¹ apart. The least direct gap lies at a point near k = (0.8, 0.04, −0.08). Here k is in the reciprocal axes of the conventional cell."]}, "run_times": {"relaxation_and_ground_state": ["The learned potential PET-MAD, first guess at the structure, which DFT may not use (56 atoms): 32 s on 4 vCPUs (Intel Xeon).", "r²SCAN+rVV10 single point, 2 runs (56 atoms, spin-polarised): 14 s (18 k-points) and 18 s (24 k-points) on 16 vCPUs (Intel Xeon).", "r²SCAN+rVV10 relaxation, 5 runs (56 atoms): from 8 s (24 k-points, 2 steps) to 35 s (18 k-points, 14 steps) on 16 vCPUs (Intel Xeon), summing to 1.9 min.", "r²SCAN+rVV10 single point with band energies, 3 runs (56 atoms, 24 k-points): from 14 s (bands at 30 k-points) to 47 s (bands at 66 k-points) on 16 vCPUs (Intel Xeon), summing to 90 s.", "Together these used 65 vCPU-minutes."]}}